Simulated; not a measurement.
{"material": "amorphous SiO₂/largely crystalline HfO₂ with an oxide layer of 75% Bi and 25% La", "family": "dipole layers between amorphous silica and largely crystalline hafnia", "design": {"dopant": "La", "codopant": "Bi", "share": 75}, "added_cations_1e14_per_cm2": {"Bi": 5.44, "La": 1.81}, "method": "Learned potentials made this structure. NEP89 quenched the two films, and PET-MAD relaxed them, and then, with every mass set to 25 u, melted the middle of the stack at 5000 K, held it at 3200 K for 4.5 ps, cooled it to 1400 K in 9 ps and then to 100 K, and relaxed it. r²SCAN at 500 eV (PAW, Γ point, dipole correction) then relaxed it for up to 12 steps, towards 0.12 eV/Å. Atoms tagged 0 stayed where the potentials put them, and those tagged 2 moved as one body. The undoped stacks' and crystalline oxides' values were calculated beforehand in the DFT code, with the same PAW files. A threshold shift is the vacuum step of a blank, which is the same stack with a layer of HfO₂, less this stack's.", "check_against_measurements": "This method missed its check: for six elements, differences between mean shifts were 0.32 V off, where 0.25 was allowed and predicting no change gives 0.44. That supports a large change's direction, and not its size. The other quantities are unchecked. No measured shift was compared for Bi.", "limits": "There is no silicon channel, gate metal or fixed charge, and the layer was put at the interface by hand. The potentials have no explicit long-range electrostatics. PET-MAD's energies favour large dipoles more than r²SCAN's do, so it probably exaggerates differences between layers. The slab's free faces can set its gap. The melt's height is fixed by an assumed volume for each oxide, which the added thickness mostly repeats.", "note": "This is one small glass. Its step scatters from glass to glass by 0.6 to 1.2 V, depending on the layer, so only the mean of many is a prediction. A state's shares are as the DFT code divides it among the atoms, and another division would give other shares.", "zero_of_the_shifts": "The blank only adds HfO₂ to HfO₂, which should shift nothing, yet its vacuum step lies 0.26 ± 0.05 V from that of the stack with no layer, for an unknown cause. So the zero of these shifts is unsure by about that much, and those from the blank were mostly more negative than the measured ones.", "threshold_shift_of_all_cells_V": {"mean": -0.705, "standard_error": 0.06, "cells": 126, "mean_from_the_stack_with_no_layer": -0.448}, "r2SCAN": {"vacuum_step_hafnia_less_silica_eV": -0.79, "slab_gap_eV": 3.752, "highest_filled_state_shares": {"Si": 0.01, "O": 0.83, "Hf": 0.02, "Bi": 0.13, "La": 0.0}, "lowest_empty_state_shares": {"Si": 0.03, "O": 0.48, "Hf": 0.03, "Bi": 0.46, "La": 0.0}, "threshold_shift_V": -0.602, "largest_force_left_eV_per_angstrom": 0.093, "dopants": {"Bi": {"effective_coordination_number": 3.66, "oxygen_bond_angstrom": 2.18, "share_of_its_oxygens_on_Si": 0.33, "share_of_its_oxygens_on_Hf": 0.56}, "La": {"effective_coordination_number": 6.32, "oxygen_bond_angstrom": 2.483, "share_of_its_oxygens_on_Si": 0.0, "share_of_its_oxygens_on_Hf": 0.86}}, "Si_O_Si_bridges": 45, "oxygens_on_one_Si": 6, "O_O_bonds": 0}, "structure_from_the_learned_potentials": {"cell_angstrom": [10.5, 10.5, 30.0], "elements": "Si O O O O O O O O O Si Si O Si O O O O O Si O O Si Si Si O O Si O O O O O Si Si Si Si O O O Si O Si O O Si O Si O O O O O O O Si Si O O Si O Si Si O O Si O O O O O Si Hf Hf O Hf Hf O O O Hf O Hf O O O O O O O O O O O Hf Hf O O O O O O O O O O O Hf O O O Hf O Hf Hf O Hf O O Hf O Hf Hf O O Hf O O Hf O O Hf Hf O Hf O O O Hf O Hf O O Hf O Bi O O O Bi O Bi Bi O O La La O O O O Bi Bi O", "tags": "01001000000011111010000110011010001111010101011010101011001001100001111011121212221222222221112211222112122112121211121212221112211121211112122111111111111111111111", "positions_angstrom": [[1.001, 0.464, 6.424], [0.688, 9.052, 10.028], [0.733, 9.462, 5.797], [10.414, 1.648, 6.082], [3.736, 10.252, 13.044], [9.079, 9.995, 8.761], [3.467, 5.588, 7.636], [7.79, 6.24, 5.436], [2.524, 7.428, 5.811], [0.857, 7.606, 7.749], [3.625, 1.691, 6.888], [9.263, 5.832, 6.019], [1.736, 2.282, 11.722], [4.068, 9.314, 11.793], [6.301, 1.574, 12.645], [1.012, 0.837, 15.038], [7.225, 6.592, 11.814], [1.061, 4.887, 7.986], [5.154, 3.666, 15.023], [0.24, 6.236, 8.379], [2.949, 3.075, 7.374], [9.174, 3.035, 8.116], [0.988, 7.881, 6.146], [7.797, 5.132, 11.396], [2.416, 3.764, 11.421], [4.939, 6.402, 5.488], [7.831, 2.153, 6.058], [6.483, 2.46, 11.32], [4.42, 10.082, 10.414], [4.55, 7.909, 7.568], [7.788, 2.32, 10.332], [6.599, 3.22, 8.116], [0.977, 0.293, 8.03], [2.572, 4.368, 8.249], [0.556, 1.174, 11.865], [0.063, 10.345, 9.271], [0.165, 5.954, 11.538], [7.432, 8.974, 10.614], [10.41, 6.859, 5.426], [5.358, 8.378, 12.189], [3.802, 6.824, 6.603], [9.303, 5.211, 12.046], [9.294, 2.764, 6.492], [7.988, 4.848, 9.801], [5.089, 1.95, 6.22], [6.424, 7.795, 11.122], [2.724, 4.022, 9.832], [7.906, 3.385, 9.093], [1.372, 4.947, 11.896], [3.947, 0.714, 8.121], [2.777, 8.339, 11.552], [9.305, 6.053, 7.643], [10.448, 1.021, 10.38], [6.349, 5.993, 7.598], [4.078, 7.141, 20.53], [9.98, 1.222, 14.597], [7.565, 9.588, 9.092], [6.233, 4.165, 5.661], [8.936, 0.058, 15.014], [6.339, 5.727, 5.991], [6.504, 0.295, 8.866], [5.002, 0.709, 9.393], [1.202, 8.725, 11.516], [2.498, 0.951, 5.976], [7.126, 8.416, 8.073], [6.422, 2.822, 6.529], [9.533, 4.225, 5.766], [0.088, 6.28, 9.966], [5.612, 7.182, 9.872], [3.704, 3.83, 12.36], [5.21, 2.071, 10.302], [5.906, 7.376, 8.303], [2.192, 0.246, 19.76], [7.233, 0.682, 19.073], [5.544, 3.648, 18.896], [8.854, 7.141, 24.145], [5.478, 5.681, 19.77], [1.851, 8.396, 22.561], [1.933, 6.098, 19.303], [1.854, 0.421, 22.755], [3.603, 9.808, 23.044], [5.353, 8.396, 22.563], [8.601, 3.372, 20.489], [0.107, 5.992, 24.568], [3.603, 3.185, 24.516], [8.854, 5.669, 22.759], [0.104, 8.431, 24.517], [5.352, 3.145, 22.559], [7.1, 3.184, 24.515], [7.103, 8.434, 24.52], [3.605, 0.745, 24.569], [3.716, 8.482, 16.675], [4.015, 4.42, 20.846], [8.556, 2.443, 18.609], [3.604, 4.556, 23.044], [0.104, 9.806, 23.047], [2.922, 0.54, 17.997], [5.231, 0.581, 19.559], [0.104, 3.183, 24.514], [7.103, 0.744, 24.574], [1.854, 3.146, 22.559], [7.122, 4.588, 20.871], [10.351, 4.293, 20.886], [3.604, 5.994, 24.572], [7.166, 9.73, 20.909], [8.853, 8.396, 22.563], [5.356, 0.42, 22.755], [9.025, 6.62, 17.545], [6.978, 5.964, 17.982], [5.352, 5.67, 22.756], [8.952, 4.818, 16.673], [7.103, 9.806, 23.049], [0.632, 1.53, 19.649], [1.855, 7.141, 24.143], [5.093, 2.527, 20.513], [5.886, 6.394, 15.305], [5.376, 8.808, 20.393], [8.853, 0.42, 22.76], [3.42, 9.537, 20.952], [5.354, 1.891, 24.143], [6.629, 7.254, 20.296], [8.853, 1.892, 24.144], [5.353, 7.141, 24.145], [7.102, 5.995, 24.569], [8.8, 9.972, 18.864], [4.742, 10.497, 17.289], [3.9, 0.709, 15.533], [0.104, 0.744, 24.57], [1.855, 1.893, 24.143], [2.031, 8.67, 18.876], [5.946, 9.345, 15.781], [2.154, 7.671, 20.541], [7.102, 4.557, 23.044], [0.272, 9.343, 20.901], [0.105, 4.557, 23.044], [6.364, 1.269, 17.3], [3.208, 1.854, 20.465], [2.83, 5.683, 15.924], [8.943, 8.661, 20.376], [1.856, 5.671, 22.753], [5.824, 7.472, 16.966], [3.6, 8.435, 24.515], [8.853, 3.146, 22.561], [2.501, 6.967, 17.497], [0.851, 3.411, 17.585], [0.366, 4.456, 15.835], [1.024, 10.142, 12.329], [0.488, 6.612, 16.882], [9.981, 1.6, 12.987], [10.324, 1.49, 17.671], [4.459, 6.362, 18.071], [4.436, 2.076, 13.694], [2.545, 9.798, 14.883], [6.707, 4.021, 11.878], [0.41, 7.453, 12.188], [1.841, 3.754, 19.87], [6.79, 3.698, 16.884], [5.834, 9.041, 18.385], [7.152, 1.917, 20.686], [9.578, 2.534, 15.467], [9.439, 7.059, 19.409], [4.258, 5.516, 14.37], [7.602, 8.98, 14.648], [8.032, 7.912, 16.426]]}, "structure_after_r2SCAN": {"cell_angstrom": [10.5, 10.5, 30.0], "elements": "Si O O O O O O O O O Si Si O Si O O O O O Si O O Si Si Si O O Si O O O O O Si Si Si Si O O O Si O Si O O Si O Si O O O O O O O Si Si O O Si O Si Si O O Si O O O O O Si Hf Hf O Hf Hf O O O Hf O Hf O O O O O O O O O O O Hf Hf O O O O O O O O O O O Hf O O O Hf O Hf Hf O Hf O O Hf O Hf Hf O O Hf O O Hf O O Hf Hf O Hf O O O Hf O Hf O O Hf O Bi O O O Bi O Bi Bi O O La La O O O O Bi Bi O", "tags": "01001000000011111010000110011010001111010101011010101011001001100001111011121212221222222221112211222112122112121211121212221112211121211112122111111111111111111111", "positions_angstrom": [[1.001, 0.464, 6.424], [0.698, 9.096, 10.052], [0.733, 9.462, 5.797], [10.414, 1.648, 6.082], [3.767, 10.355, 13.084], [9.079, 9.995, 8.761], [3.467, 5.588, 7.636], [7.79, 6.24, 5.436], [2.524, 7.428, 5.811], [0.857, 7.606, 7.749], [3.625, 1.691, 6.888], [9.263, 5.832, 6.019], [1.868, 2.333, 11.628], [4.058, 9.383, 11.851], [6.512, 1.494, 12.646], [1.408, 1.552, 14.728], [7.118, 6.562, 11.816], [1.061, 4.887, 7.986], [5.356, 3.879, 14.822], [0.24, 6.236, 8.379], [2.949, 3.075, 7.374], [9.174, 3.035, 8.116], [0.988, 7.881, 6.146], [7.769, 5.137, 11.4], [2.432, 3.875, 11.412], [4.939, 6.402, 5.488], [7.831, 2.153, 6.058], [6.608, 2.386, 11.325], [4.393, 10.109, 10.437], [4.55, 7.909, 7.568], [7.867, 2.29, 10.296], [6.599, 3.22, 8.116], [0.977, 0.293, 8.03], [2.572, 4.368, 8.249], [0.629, 1.292, 11.808], [0.062, 10.369, 9.28], [0.125, 6.024, 11.528], [7.423, 8.963, 10.61], [10.41, 6.859, 5.426], [5.342, 8.425, 12.199], [3.802, 6.824, 6.603], [9.261, 5.3, 12.043], [9.294, 2.764, 6.492], [7.959, 4.846, 9.804], [5.089, 1.95, 6.22], [6.383, 7.81, 11.129], [2.768, 4.089, 9.823], [7.906, 3.385, 9.093], [1.298, 4.98, 11.844], [3.947, 0.714, 8.121], [2.755, 8.421, 11.63], [9.305, 6.053, 7.643], [10.491, 1.088, 10.336], [6.349, 5.993, 7.598], [4.635, 7.766, 20.302], [10.307, 1.773, 14.485], [7.565, 9.588, 9.092], [6.233, 4.165, 5.661], [9.46, 0.511, 15.092], [6.339, 5.727, 5.991], [6.504, 0.295, 8.866], [5.004, 0.711, 9.412], [1.184, 8.809, 11.561], [2.498, 0.951, 5.976], [7.126, 8.416, 8.073], [6.422, 2.822, 6.529], [9.533, 4.225, 5.766], [0.047, 6.336, 9.953], [5.582, 7.208, 9.865], [3.672, 4.108, 12.374], [5.278, 2.049, 10.351], [5.906, 7.376, 8.303], [2.708, 0.818, 19.517], [7.869, 1.406, 18.905], [6.123, 4.24, 18.669], [9.411, 7.807, 23.904], [6.032, 6.336, 19.534], [2.408, 9.061, 22.32], [2.394, 6.662, 19.186], [2.411, 1.086, 22.515], [4.16, 10.473, 22.804], [5.91, 9.061, 22.322], [9.145, 4.07, 20.265], [0.663, 6.657, 24.328], [4.16, 3.85, 24.275], [9.41, 6.334, 22.518], [0.66, 9.097, 24.277], [5.909, 3.811, 22.319], [7.656, 3.849, 24.274], [7.66, 9.1, 24.28], [4.162, 1.41, 24.328], [4.05, 8.624, 16.129], [4.574, 5.025, 20.604], [9.131, 3.08, 18.43], [4.161, 5.222, 22.804], [0.66, 10.472, 22.806], [3.458, 1.039, 17.756], [5.864, 1.177, 19.266], [0.661, 3.849, 24.273], [7.659, 1.41, 24.333], [2.411, 3.812, 22.319], [7.668, 5.281, 20.638], [10.898, 4.952, 20.662], [4.161, 6.659, 24.331], [7.722, 10.408, 20.655], [9.41, 9.061, 22.322], [5.912, 1.086, 22.514], [9.371, 7.256, 17.263], [7.387, 6.634, 17.774], [5.909, 6.336, 22.515], [9.353, 5.428, 16.502], [7.66, 10.472, 22.808], [1.191, 2.143, 19.418], [2.412, 7.806, 23.902], [5.641, 3.169, 20.294], [6.188, 6.467, 15.265], [5.918, 9.454, 20.147], [9.409, 1.085, 22.519], [3.969, 10.182, 20.706], [5.911, 2.557, 23.902], [7.196, 7.932, 20.059], [9.41, 2.558, 23.904], [5.91, 7.807, 23.904], [7.659, 6.66, 24.328], [9.305, 10.575, 18.603], [5.376, 11.153, 17.116], [4.281, 1.14, 15.389], [0.661, 1.41, 24.329], [2.412, 2.559, 23.902], [2.595, 9.18, 18.605], [6.314, 9.912, 15.605], [2.71, 8.274, 20.326], [7.659, 5.223, 22.804], [0.832, 9.956, 20.623], [0.661, 5.223, 22.803], [6.972, 1.867, 17.066], [3.788, 2.424, 20.175], [3.108, 5.846, 15.89], [9.465, 9.273, 20.126], [2.413, 6.337, 22.512], [6.118, 7.952, 16.615], [4.156, 9.1, 24.274], [9.41, 3.811, 22.32], [2.907, 7.383, 17.314], [1.316, 4.055, 17.356], [0.812, 5.112, 15.616], [0.985, 10.245, 12.337], [0.883, 7.165, 16.624], [10.056, 1.879, 12.857], [10.852, 2.155, 17.429], [4.857, 6.832, 17.863], [4.589, 2.304, 13.57], [2.759, 10.26, 15.029], [6.76, 3.956, 11.888], [0.38, 7.517, 12.19], [2.381, 4.324, 19.674], [7.208, 4.346, 16.56], [5.95, 9.45, 18.103], [7.706, 2.606, 20.52], [9.852, 3.088, 15.307], [9.895, 7.702, 19.099], [4.485, 5.758, 14.27], [7.978, 9.734, 14.4], [8.333, 8.379, 15.984]]}, "run_times": ["melt and quench of 2 cells with the learned potential PET-MAD, 64 runs (164 atoms): 2,636 to 8,797 s each on 4 vCPUs (AMD EPYC, Intel Xeon).", "r²SCAN relaxation, 127 runs (164 atoms): 116 to 1,249 s each on 16 vCPUs (AMD EPYC, Intel Xeon).", "HSE06 single point, 4 runs (164 atoms): 659 to 1,110 s each on 16 vCPUs (Intel Xeon)."]}